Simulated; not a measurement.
{"formula": "Al3TiN4", "space_group": "Pm-3m", "property": "band gap", "method": {"name": "HSE06, without phonons or spin–orbit coupling", "program": "dft", "known_error": "In our tests HSE06 left no gap in two magnets that are measured to have one of about 1 eV or more."}, "notes": ["The calculation keeps the crystal's symmetry, so it could miss a gap that needs orbitals or charges to order, or atoms to pair."], "caution": "The crystal's structure or ground state is in some doubt; see the notes after the results.", "values": {"band_gap_eV": 0.0}, "structure": {"cell": {"a": 4.109}, "sites": [["Al", "3c", 0, 0.5, 0.5], ["Ti", "1a", 0, 0, 0], ["N", "1b", 0.5, 0.5, 0.5], ["N", "3d", 0.5, 0, 0]], "relaxed_in": "r²SCAN", "starting_structure": "an ordered model of a disordered alloy, made by putting other elements into a structure from the Materials Project or the Crystallography Open Database and relaxing it with the learned potential PET-OMat"}, "ground_state": {"method": "r²SCAN", "program": "dft", "energy_above_hull_meV_per_atom": 293, "band_gap_eV": 0.0, "magnetic_order": "ferromagnetic", "kind_of_order_is_decided_in_this_method": false}, "notes_on_the_results": {"notes": ["Neither spin has a gap at the Fermi level in HSE06.", "The remaining notes are on the crystal's structure and ground state.", "The magnetic order is undecided, since the lowest states are too close to rank with confidence. DFT often gives a metal weak moments that the real one lacks, so this one's may not be real."]}, "run_times": {"this_property": ["HSE06 single point with band energies, 2 runs (8 atoms, 256 k-points, bands at 2 k-points, spin-polarised): 33 to 79 s each on 16 vCPUs (AMD EPYC).", "PBEsol+U single point, 4 runs (8 atoms, 32 k-points, spin-polarised): 2 s each on 4 vCPUs (AMD EPYC), summing to 8 s.", "PBEsol+U search for the lowest filling of the orbitals (8 atoms, 32 k-points, spin-polarised, light settings): 15 s on 4 vCPUs (AMD EPYC).", "Together these used 31 vCPU-minutes."]}}